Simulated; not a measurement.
{"formula": "C4H10I3NZr", "space_group": "P-1", "property": "Bader charges", "method": {"name": "r²SCAN+rVV10, with Bader's analysis of the density", "program": "our DFT code", "known_error": "In our tests on over 100 crystals, our DFT code's and VASP's mean charges of an element differed by 0.01 e in the median, and by about 0.3 e at most, in perchlorates, where our DFT code's match a calculation with all the electrons."}, "notes": ["Sites are numbered by element in the order of the structure's list, and are given only where an element's atoms differ by 0.05 e or more.", "A Bader charge is not an oxidation state: in a salt it's usually smaller, and in an alloy it also counts how the atoms share the space.", "Our own script averages the atoms' charges, and gives any maximum of the density on a bond between two like atoms of a non-metal or metalloid to those atoms.", "The values leave out spin–orbit coupling.", "The remaining notes are on the crystal's structure and ground state.", "The gap in r²SCAN+rVV10 is typically 20 to 30% too narrow, by our tests."], "structure": {"cell": {"a": 7.07, "b": 7.464, "c": 11.616, "alpha": 88.6, "beta": 107.6, "gamma": 107.78}, "sites": [["N", "2i", 0.0712, 0.1563, 0.269], ["H", "2i", 0.0004, 0.3847, 0.1787], ["H", "2i", 0.0941, 0.6207, 0.6301], ["H", "2i", 0.0879, 0.597, 0.3583], ["H", "2i", 0.1739, 0.9455, 0.3601], ["H", "2i", 0.141, 0.1086, 0.4527], ["H", "2i", 0.1723, 0.4321, 0.4561], ["H", "2i", 0.2628, 0.4308, 0.2589], ["H", "2i", 0.4953, 0.1834, 0.3392], ["H", "2i", 0.463, 0.3548, 0.428], ["H", "2i", 0.5139, 0.1532, 0.4938], ["Zr", "2i", 0.1718, 0.9693, 0.8714], ["C", "2i", 0.0659, 0.4469, 0.3687], ["C", "2i", 0.1059, 0.3597, 0.2649], ["C", "2i", 0.1993, 0.0957, 0.3768], ["C", "2i", 0.4314, 0.2037, 0.4107], ["I", "2i", 0.04, 0.7723, 0.0757], ["I", "2i", 0.3472, 0.2307, 0.7259], ["I", "2i", 0.4581, 0.7567, 0.9107]], "relaxed_in": "r²SCAN+rVV10", "starting_structure": "a measured one from the Crystallography Open Database"}, "values": {"mean_charges_e": {"N": -1.24, "H": 0.02, "Zr": 2.11, "C": 0.16, "I": -0.57}, "charges_of_unlike_sites_e": {"H1": -0.01, "H2": 0.02, "H3": 0.02, "H4": 0.02, "H5": 0.03, "H6": 0.02, "H7": 0.05, "H8": 0.03, "H9": 0.0, "H10": 0.02, "C1": -0.02, "C2": 0.32, "C3": 0.36, "C4": -0.03}, "mean_basin_volumes_Å3": {"N": 12.6, "H": 7.0, "Zr": 14.0, "C": 9.0, "I": 47.3}}, "ground_state": {"method": "r²SCAN+rVV10", "program": "our DFT code", "energy_above_hull_meV_per_atom": 94, "magnetic_order": "none"}, "run_times": {"this_property": ["Our DFT code, r²SCAN+rVV10 single point with Bader charges (38 atoms, 90 k-points): 39 s on 16 vCPUs (AMD EPYC)."]}}